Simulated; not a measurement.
{"formula": "Sr2ZrVO6", "space_group": "P-1", "property": "Bader charges", "method": {"name": "r²SCAN+U (U = 1 eV on V), with Bader's analysis of the density", "program": "our DFT code", "known_error": "In our tests on over 100 crystals, our DFT code's and VASP's mean charges of an element differed by 0.01 e in the median, and by about 0.3 e at most, in perchlorates, where our DFT code's match a calculation with all the electrons."}, "notes": ["Sites are numbered by element in the order of the structure's list, and are given only where an element's atoms differ by 0.05 e or more.", "A Bader charge is not an oxidation state: in a salt it's usually smaller, and in an alloy it also counts how the atoms share the space.", "Our own script averages the atoms' charges, and gives any maximum of the density on a bond between two like atoms of a non-metal or metalloid to those atoms.", "The remaining notes are on the crystal's structure and ground state.", "r²SCAN+U can choose the wrong magnetic order, or give one to a crystal that really has none.", "A U can give moments to a compound with one d electron that really has none, as it does the metal SrVO₃, and VO₂, whose ions really pair."], "values": {"mean_charges_e": {"Sr": 1.62, "Zr": 2.6, "V": 2.24, "O": -1.35}, "charges_of_unlike_sites_e": {"O1": -1.36, "O2": -1.37, "O3": -1.35, "O4": -1.33, "O5": -1.33, "O6": -1.37, "O7": -1.37, "O8": -1.36, "O9": -1.35, "O10": -1.31, "O11": -1.31, "O12": -1.37}, "mean_basin_volumes_Å3": {"Sr": 15.9, "Zr": 9.7, "V": 6.7, "O": 13.1}}, "structure": {"cell": {"a": 5.601, "b": 5.662, "c": 18.626, "alpha": 97.78, "beta": 89.97, "gamma": 119.53}, "sites": [["Sr", "2i", 0.0533, 0.1227, 0.1863], ["Sr", "2i", 0.1903, 0.3766, 0.5619], ["Sr", "2i", 0.3185, 0.6278, 0.9376], ["Sr", "2i", 0.4247, 0.8718, 0.3126], ["Zr", "1a", 0, 0, 0], ["Zr", "1f", 0.5, 0, 0.5], ["Zr", "2i", 0.2574, 0.5037, 0.7491], ["V", "2i", 0.1192, 0.2479, 0.3748], ["V", "2i", 0.3703, 0.7495, 0.1253], ["O", "2i", 0.081, 0.6034, 0.1941], ["O", "2i", 0.0715, 0.1231, 0.6837], ["O", "2i", 0.1271, 0.6598, 0.6765], ["O", "2i", 0.1415, 0.8829, 0.5554], ["O", "2i", 0.1406, 0.8329, 0.0723], ["O", "2i", 0.2033, 0.3804, 0.0656], ["O", "2i", 0.3042, 0.6187, 0.4344], ["O", "2i", 0.3476, 0.1023, 0.9436], ["O", "2i", 0.3554, 0.153, 0.4267], ["O", "2i", 0.3716, 0.3816, 0.3054], ["O", "2i", 0.4112, 0.3361, 0.8217], ["O", "2i", 0.4702, 0.8812, 0.8157]], "relaxed_in": "r²SCAN+U (U = 1 eV on V)", "starting_structure": "a calculated one from the Materials Project"}, "ground_state": {"method": "r²SCAN+U", "program": "our DFT code", "energy_above_hull_meV_per_atom": 20, "magnetic_order": "antiferromagnetic"}, "run_times": {"this_property": ["Our DFT code, r²SCAN+U single point with Bader charges (80 atoms, 42 k-points, spin-polarised): 12 min on 16 vCPUs (AMD EPYC)."]}}